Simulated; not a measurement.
{"formula": "SrCr3O(PO4)3", "space_group": "P2_1/m", "property": "refractive index and optical absorption", "method": {"name": "r²SCAN+U by independent particles, moved to HSE06's gap, without excitons, local fields, phonons or spin–orbit coupling", "program": "dft", "known_error": "We have no test on magnets, and in our tests on 54 other crystals with direct gaps over 1.2 eV, it missed the refractive index measured below the gap by 3% on average."}, "notes": ["The onsets share the error of HSE06's gap. In our tests on 44 magnetic insulators of 3d metals, HSE06 missed the measured gap, mostly an edge of absorption, by 0.7 eV on average, and was usually too wide.", "Coordinates of k are in the reciprocal axes of the conventional cell.", "The remaining notes are on the crystal's structure and ground state.", "In our tests on oxides, the gap in r²SCAN with a U missed measured ones by 0.5 eV on average, and was about as often too wide as too narrow.", "r²SCAN+U can choose the wrong magnetic order, or give one to a crystal that really has none."], "caution": "Some of these results are doubtful; see the notes after them.", "values": {"refractive_index_at_long_wavelengths": 1.78, "electronic_permittivity": 3.17, "refractive_index_at_589_nm": 1.81, "refractive_index_at_589_nm_by_polarisation": {"at 3° from c": 1.79, "along b": 1.82, "nearly perpendicular to the bc plane": 1.83}, "birefringence_at_long_wavelengths": 0.028, "birefringence_at_589_nm": 0.035, "abbe_number": 31, "onset_of_direct_absorption_at_1_per_μm_eV": 3.02, "onset_above_band_gap_eV": 0.17, "onset_of_direct_absorption_at_10_per_μm_eV": 5.44, "direct_absorption_at_589_nm_per_μm": 0, "efficiency_of_an_ideal_solar_cell_0.5_μm_thick_by_direct_absorption_percent": 3.1}, "structure": {"cell": {"a": 7.435, "b": 6.323, "c": 10.377, "beta": 100.77}, "sites": [["Sr", "2e", 0.321, 0.25, 0.795], ["Cr", "2a", 0, 0, 0], ["Cr", "2e", 0.3584, 0.25, 0.1977], ["Cr", "2e", 0.7736, 0.25, 0.4425], ["P", "2e", 0.207, 0.25, 0.4759], ["P", "2e", 0.6868, 0.25, 0.1125], ["P", "2e", 0.7456, 0.25, 0.7648], ["O", "2e", 0.0091, 0.25, 0.4], ["O", "2e", 0.1211, 0.25, 0.0957], ["O", "2e", 0.3396, 0.25, 0.3815], ["O", "2e", 0.4885, 0.25, 0.038], ["O", "2e", 0.6503, 0.25, 0.2566], ["O", "2e", 0.8061, 0.25, 0.633], ["O", "2e", 0.9244, 0.25, 0.8735], ["O", "4f", 0.2085, 0.5507, 0.9105], ["O", "4f", 0.2454, 0.0589, 0.5706], ["O", "4f", 0.3724, 0.5609, 0.2114]], "relaxed_in": "r²SCAN+U (U = 1 eV on Cr)", "starting_structure": "a guess, made by putting other elements into a known structure and scaling its cell"}, "ground_state": {"method": "r²SCAN+U", "program": "dft", "energy_above_hull_meV_per_atom": 15, "magnetic_order": "ferrimagnetic", "kind_of_order_is_decided_in_this_method": false}, "notes_on_the_results": {"notes": ["Every transition is moved up by 1.52 eV, which makes the least direct gap 2.85 eV, as in HSE06. That is also its band gap.", "The transition across r²SCAN+U's least direct gap, at the zone-boundary point k = (0, 0, 0.5), is weak: its Kane energy 2|p|²/m is 0.02 eV, as a mean over polarisations. No transition at that point up to 3.0 eV higher has a mean Kane energy of 1 eV.", "Some polarisation reaches 1 per μm at 2.87 eV, and each has done so by 4.18 eV. But they don't all reach it at once until 4.44 eV.", "Up to 10 eV, the mean ε₂, smoothed by 0.1 eV, has peaks of 1.1 at 5.8 eV and 2.6 at 8.1 eV.", "Sunlight (AM1.5G) offers 2.7 mA/cm² above the band gap of 2.85 eV, of which a film 500 nm thick on a mirror, with no reflection at its front, absorbs 1.3. With only the radiative loss of a perfect absorber with that gap, a film's efficiency would be 3.1%. That is as uncertain as the absorption near the edge.", "The shift exceeds the gap that it corrects, so the strength of the absorption near the edge is uncertain. Where that absorption is strong, the index is uncertain too, even at long wavelengths. In a magnet one shift for all transitions is crude, and those within an ion's own shell, which colour many such crystals, are missing.", "The remaining notes are on the crystal's structure and ground state.", "The magnetic order is undecided, since the lowest states are too close to rank with confidence.", "The gap depends on the order: in r²SCAN+U and on the same k-points, another state, with opposed spins and no net moment, has a gap that is 0.52 eV wider."]}, "run_times": {"this_property": ["HSE06 single point with band energies (40 atoms, 18 k-points, bands at 7 k-points, spin-polarised): 2.5 min on 16 vCPUs (AMD EPYC).", "r²SCAN+U single point with independent-particle optics (40 atoms, 96 k-points, 296 bands, k·p interpolation between the k-points, spin-polarised): 5.4 min on 16 vCPUs (AMD EPYC).", "r²SCAN+U single point with independent-particle optics (40 atoms, 96 k-points, 1 k-point for the optics, 90 empty bands, spin-polarised): 3.3 min on 16 vCPUs (AMD EPYC).", "Together these used 3.0 vCPU-hours."]}}